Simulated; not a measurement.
{"formula": "BaCoNb2O8", "space_group": "P-1", "property": "magnetic ordering temperature, exchange couplings and magnons", "method": {"name": "r²SCAN+U (U = 2.3 eV on Co) fit to collinear orders' energies, with a classical Monte Carlo", "program": "The DFT code and UppASD 6.0.2", "known_error": "On oxides and fluorides with a U it was mostly too low, and came within a quarter of the measured ordering temperature for 7 of 9 in our first test but only 1 of 11 in a second, where it gave 0.1 to 2 times the measured one, and it was far too high for a ferromagnetic iodide."}, "notes": ["These values belong to the calculated collinear order, which may well not be the real one, and another order would have others.", "The couplings are from the energies of collinear orders, with the relaxed crystal held. 14 runs were made, in cells of up to 24 atoms. The k-meshes have 30 to 36 points.", "They are fitted to E = −Σ J e·e over pairs of unit vectors, so a positive J favours parallel spins. There are 7 couplings, out to 9.0 Å, which take in those of longer bonds. The fit has no separate term for 2 bonds within that reach, the shortest at 8.79 Å, so their couplings are either missing or taken in by others. They have as many terms as there are energies, so nothing tests the fit.", "The magnons are from linear spin-wave theory without anisotropy.", "The Curie–Weiss temperature is much rougher than an ordering temperature, and can have the wrong sign where couplings compete.", "A coupling's neighbours are the number of such pairs that an atom of its first site has, on average.", "With the same couplings, quantum spins S would have mean-field and Curie–Weiss temperatures (S + 1)/S times as large as these classical ones.", "With a U the couplings and magnons may still be too strong. Classical spins order too low, which can hide that in the temperature.", "The remaining notes are on the crystal's structure and ground state.", "In our tests on oxides, the gap in r²SCAN with a U missed measured ones by 0.5 eV on average, and was about as often too wide as too narrow.", "r²SCAN+U can choose the wrong magnetic order, or give one to a crystal that really has none."], "caution": "The crystal's structure or ground state is in some doubt; see the notes after the results.", "structure": {"cell": {"a": 4.931, "b": 5.415, "c": 7.437, "alpha": 81.2, "beta": 84.14, "gamma": 63.69}, "sites": [["Ba", "1a", 0, 0, 0], ["Co", "1b", 0, 0, 0.5], ["Nb", "2i", 0.2728, 0.4334, 0.6568], ["O", "2i", 0.0208, 0.2562, 0.6357], ["O", "2i", 0.0503, 0.208, 0.2929], ["O", "2i", 0.4089, 0.7445, 0.5296], ["O", "2i", 0.4096, 0.2982, 0.8791]], "relaxed_in": "r²SCAN+U (U = 2.3 eV on Co)", "starting_structure": "a calculated one from the Alexandria database"}, "values": {"neel_temperature_K": 2.9, "mean_field_temperature_K": 5.7, "curie_weiss_temperature_K": 3.0, "model_keeps_the_order": true, "magnon_bandwidth_meV": 5.2, "fastest_magnon_speed_km_per_s": 1.1, "slowest_magnon_speed_km_per_s": 0.15, "mean_spins_with_what_they_induce_μB": {"Co": 1.0}, "chief_couplings": [{"pair": "Co–Co", "distance_Å": 4.93, "neighbours": 2, "spins": "opposed", "J_meV": -0.03}, {"pair": "Co–Co", "distance_Å": 5.42, "neighbours": 2, "spins": "parallel", "J_meV": 0.56}, {"pair": "Co–Co", "distance_Å": 5.47, "neighbours": 2, "spins": "opposed", "J_meV": 0.02}, {"pair": "Co–Co", "distance_Å": 7.44, "neighbours": 2, "spins": "opposed", "J_meV": -0.16}, {"pair": "Co–Co", "distance_Å": 8.5, "neighbours": 4, "spins": "half opposed", "J_meV": 0.0}, {"pair": "Co–Co", "distance_Å": 8.97, "neighbours": 2, "spins": "parallel", "J_meV": 0.0}]}, "ground_state": {"method": "r²SCAN+U", "program": "dft", "energy_above_hull_meV_per_atom": 147, "magnetic_order": "antiferromagnetic", "kind_of_order_is_decided_in_this_method": false}, "notes_on_the_results": {"notes": ["All of one atom's couplings add up to: Co +1.48 meV. In such a sum each counts as positive where it favours this order. In the model, parallel spins lie 0.35 meV per spin above this order, with the structure held.", "In the model this order is stable against every small turn, so no spiral, canting or other order lies lower.", "The remaining notes are on the crystal's structure and ground state.", "The magnetic order is undecided, since the lowest states are too close to rank with confidence.", "The gap depends on the order: in r²SCAN+U and on the same k-points, another state, with a net moment of 1.0 μB per formula unit, has a gap that is 0.12 eV narrower."]}, "run_times": {"this_property": ["r²SCAN+U single point, 14 runs (24 atoms, spin-polarised): from 14 s to 25 s (both of those: 30 k-points) on 16 vCPUs (AMD EPYC), summing to 4.1 min.", "UppASD, classical Heisenberg Monte Carlo temperature scan with the model's ground state and spin waves (2 spins and 14 couplings per cell, supercells of some thousands of spins): 14 s on 16 vCPUs (Intel Xeon).", "Together these used 70 vCPU-minutes."]}}